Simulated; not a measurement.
{"material": "amorphous Hf₆₅Nb₃₅ oxide", "nominal_atomic_percent": {"Hf": 20.47, "Nb": 11.02, "O": 68.5}, "how_its_cells_were_made": "The learned potential PET-MAD-S 1.6 cooled 6 melts of about 100 atoms (starting temperature 4000 to 4500 K) at 89 to 98 K/ps, with its pressure corrected to DFT's, to 45% of their starting temperature, and then to 300 K in a few ps. VASP, in r²SCAN+rVV10 without spin, then relaxed each glass's atoms and volume at 0 K. Springs kept the hot anions from pairing. So fast a quench leaves more disorder than a real glass has, and the composition may really crystallise or unmix.", "cell": "Number 2 of 6. One cell's values scatter about the glass's.", "atoms_in_the_cell": {"Hf": 21, "Nb": 10, "O": 67}, "structure": {"method": "A learned potential's quench, last relaxed in r²SCAN+rVV10 by our DFT code.", "cubic_cell_side_angstrom": 10.713, "positions_angstrom": {"Hf": [[3.77, 6.43, 0.06], [7.34, 6.87, 6.28], [4.17, 4.15, 2.52], [4.45, 0.95, 10.7], [9.47, 4.89, 3.73], [5.21, 8.89, 7.96], [1.2, 1.49, 3.54], [8.7, 1.88, 4.65], [2.18, 4.44, 4.87], [8.58, 7.9, 9.28], [6.68, 4.13, 8.82], [9.09, 4.69, 0.42], [3.54, 4.19, 8.21], [2.37, 10.02, 5.52], [2.6, 7.13, 7.63], [10.65, 7.41, 5.43], [6.0, 3.78, 5.45], [10.17, 0.91, 0.22], [1.9, 9.32, 1.55], [1.13, 3.68, 1.13], [5.47, 9.5, 2.14]], "Nb": [[1.56, 10.55, 8.8], [7.03, 0.98, 8.87], [10.32, 5.4, 8.54], [9.36, 10.07, 6.7], [9.03, 9.68, 3.16], [6.09, 10.57, 5.41], [6.6, 2.25, 1.82], [0.6, 2.39, 7.25], [6.87, 6.75, 1.15], [4.22, 7.1, 4.75]], "O": [[6.08, 3.46, 3.14], [1.21, 1.5, 1.46], [8.85, 8.35, 6.21], [0.55, 5.62, 4.57], [2.49, 5.81, 9.12], [8.85, 6.46, 7.84], [2.43, 7.54, 1.07], [4.53, 2.44, 1.39], [8.33, 0.67, 10.13], [9.69, 9.48, 8.48], [6.81, 5.05, 7.03], [4.42, 7.37, 6.72], [0.15, 1.24, 9.0], [5.04, 3.37, 7.25], [7.56, 2.45, 7.97], [2.76, 0.95, 4.6], [4.34, 8.48, 3.57], [2.9, 5.24, 6.59], [2.12, 3.42, 3.01], [7.21, 5.8, 10.32], [7.95, 1.4, 2.79], [1.99, 2.98, 8.34], [10.05, 8.25, 3.6], [2.89, 4.65, 0.86], [5.48, 0.12, 3.73], [0.3, 9.48, 5.91], [6.63, 1.77, 5.49], [10.17, 0.49, 3.89], [4.41, 10.22, 6.4], [3.28, 5.86, 3.69], [1.67, 9.86, 3.41], [8.16, 5.71, 2.17], [7.4, 3.4, 0.64], [10.56, 4.95, 1.93], [2.26, 9.13, 7.78], [7.74, 8.23, 0.31], [10.42, 4.06, 7.17], [9.89, 2.78, 0.7], [9.74, 10.1, 1.5], [9.66, 1.32, 6.47], [0.57, 6.76, 7.34], [5.26, 7.91, 0.9], [8.03, 3.81, 4.75], [1.29, 2.75, 5.53], [5.22, 5.6, 1.52], [5.43, 10.44, 9.28], [0.95, 9.94, 10.53], [6.85, 7.84, 8.19], [2.94, 0.81, 9.41], [6.29, 8.63, 5.66], [4.89, 4.95, 9.49], [1.56, 0.63, 6.97], [4.02, 7.84, 9.17], [0.39, 4.49, 10.06], [5.69, 2.24, 9.65], [10.22, 2.99, 3.77], [2.3, 7.79, 5.43], [7.27, 10.47, 7.37], [5.83, 6.02, 4.86], [6.13, 0.42, 1.08], [9.81, 6.58, 10.16], [3.65, 10.2, 1.22], [8.76, 4.3, 9.16], [4.13, 3.73, 4.62], [8.89, 6.29, 5.07], [7.31, 8.85, 2.77], [8.14, 10.46, 4.93]]}}, "density": {"method": "The volume that VASP's r²SCAN+rVV10 gave after the learned potential's quench.", "known_error": "It was 4% from the measured density (root mean square) in 45 oxide glasses and dense films.", "g_per_cm3": 7.76}, "thermal_conductivity": {"method": "Calculated by the harmonic theory of Allen and Feldman, in r²SCAN+rVV10 without spin, by our plane-wave PAW DFT code. That relaxed the cell's atoms again at its volume, to 0.003 eV/Å, and found its force constants by perturbation theory, at 500 eV and Γ. They were interpolated to 4×4×4 wavevectors, with the long-ranged forces of the Born charges. A mode's diffusivity sums its couplings to the others by the heat flux, and we gave that sum's delta function a Gaussian's standard deviation of 1.1 meV, which is four spacings of the lower half of the modes. The modes have Bose–Einstein statistics, and the structure is frozen at every temperature. Anharmonicity, the long free paths of sound waves, any electrons' heat and a film's interfaces are left out.", "known_error": "It usually reads low, and it failed its check on films. For about 55 bulk oxide glasses at room temperature, it gave a median 0.8 of the measured value, and 0.65 to 1.1 for eight in ten. About a quarter of those were measured as diffusivities, which we multiplied by our own heat capacities. For 19 oxide and nitride films the median was 0.8 too, but that range was 0.5 to 1.6, and it predicted the changes between one laboratory's films no better than assuming none. In–Zn and In–Ga–Zn oxides read 0.45 to 0.75, and no oxide of Hf or Zr could be checked. Other temperatures are nearly unchecked, and the cold values can be much lower still, as Si₃N₄'s was at 100 K.", "cautions": ["Some of these results are doubtful; see the notes after them."], "at_300_k_w_per_m_k": 0.787, "along_x_y_and_z_at_300_k_w_per_m_k": [0.772, 0.823, 0.766], "by_temperature_w_per_m_k": {"100 K": 0.39, "150 K": 0.534, "200 K": 0.645, "250 K": 0.727, "300 K": 0.787, "400 K": 0.864, "500 K": 0.908, "600 K": 0.935}, "notes_on_the_results": {"cautions": ["In this cell, some interpolated modes away from Γ are imaginary, and are left out."]}}, "dielectric_response": {"method": "Perturbation theory in r²SCAN+rVV10 by our DFT code, on a shifted 2×2×2 mesh, with the ions' part from the harmonic modes at Γ. One soft mode can dominate that part in a cell.", "known_error": "These weren't themselves checked against measurements. In 356 oxide cells both constants were a median 2% above those of a method in VASP, whose static constant erred by about 25% against measured oxides. That one was 1.6 to 1.8 times too high for five of nine films with much La or Zr, and only 0.4 to 0.6 of the four highest measured constants, those of Nb₂O₅, SrTa₂O₆, LaLuO₃ and a bismuth borate.", "electronic_dielectric_constant": 4.6, "static_dielectric_constant": 20.8, "mean_born_charges_e": {"Hf": 5.21, "Nb": 5.8, "O": -2.5}}, "run_times": ["r²SCAN+rVV10 relaxation, perturbation theory with a field and Allen–Feldman sums in our DFT code (98 atoms): 731 s on 16 vCPUs (AMD EPYC)."]}